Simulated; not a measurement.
{"title": "Diffusion of Ti through Nb₂N, by Nb vacancies", "series": ["Guests in Nb₂N, on the Nb site", "Ti in conducting nitrides, on a metal's site"], "method": "Plane-wave PAW DFT in our DFT code, in a neutral periodic cell of the ideal crystal, of fixed size, at 0 K, with no zero-point energy or spin–orbit coupling. The learned potential PET-OMat-S 1.0 proposed starting structures, and gives none of the values. r²SCAN relaxed them with quicker settings: a 2×2×2 k-mesh, a smearing of 0.2 eV, coarser grids, larger cores for a host's late metals, and plane waves that fade out around 390 eV. r²SCAN's energies are single points at those structures, on a 6×6×6 mesh (interpolated from a coarser one) with that cutoff at 510 eV and a search for lower electronic and magnetic states, and are extrapolated from a smearing of 0.1 eV to none. PBEsol, RPBE and optB86b-vdW gave single points on the coarse mesh, with spin only where r²SCAN has moments and with those structures stretched to each one's own lattice, and take r²SCAN's correction for the mesh. HSE06 did likewise at r²SCAN's lattice, for r²SCAN's lowest form and highest saddle alone, though a hybrid on so coarse a mesh is unreliable in a conductor.", "search": "The potential found 23 forms and tried 95 paths between them. r²SCAN then made 20 relaxations, screened the saddles that could matter by single points, and made 19 climbing-image elastic bands, from bent starts. No saddle's vibrations were calculated. The search allows one vacancy, within 5.5 Å of the guest, and at most one host atom on a wrong site, so it leaves out clusters of vacancies. This is diffusion through the perfect lattice, while in a real film grain boundaries are often much faster.", "definitions": "The migration barrier is the highest saddle of the lowest path found on which the guest can travel without end, over the defect's lowest form. The pair has to travel as a whole, so the vacancy must also get round the guest, or leave it and come back. A binding energy is positive where the two attract. The activation energies are the highest saddle over the lone guest on its site, with and without the cost of making the vacancy, and hold at low temperature while few guests are paired. But where a vacancy costs less than the binding energy, most guests on these sites are paired in equilibrium, so the one with equilibrium vacancies counts from the pair, and equals the migration barrier. Clusters aren't allowed for. A guest that prefers another sort of site has to pay that difference too. A removed host atom goes to a reservoir at either of two limits. Each is where the host meets that pure element (body-centred cubic Nb; N₂ gas) or, if that comes first, where the other element's vacancies cost nothing. Each method has its own limits, which are named as in r²SCAN. These are outer bounds, which ignore antisites, the host's other compounds and any that the guest would form. A relaxation volume is by how much the defect would swell the crystal at a fixed shape (which the bulk modulus also assumes), and directions are on the conventional cell's three axes.", "known_errors": "Against measurements, the main method's activation energies with equilibrium vacancies, taken at a pure element's chemical potential or midway between the two and not at these records' narrower limits, were 51% off on average (2.25 eV, and at worst 101% too high, for Mo in MoSi₂) for 10 cases in TiC, ZrC, NbC, NiAl, MoSi₂, TiSi₂, CoSi₂ and TiN, and 9 were too high. That misses our mark for the values. The other functionals erred alike. The cell's size and the search's limits explain a part. The rest, which wasn't tested, is probably that real samples are off stoichiometry, and diffuse by clusters of defects or along boundaries. So diffusion in a real film may be many decades faster. The barrier wasn't checked apart from the other terms. In tests, a final mesh 1.6 times as dense moved 9 barriers by 0.01 eV on average (0.4% of their size, and 0.03 eV at most), and 21 vacancies' formation energies by 0.03 eV on average (1.4% of their size, and 0.13 eV at most). Cells of twice the size moved 14 barriers by 0.09 eV on average (3.0% of their size, and 0.39 eV at most), and 12 vacancies' formation energies by 0.07 eV on average (2.3% of their size, and 0.29 eV at most). VASP in our DFT code's place moved 7 barriers by 0.01 eV on average (0.3% of their size, and 0.02 eV at most), and 4 vacancies' formation energies by 0.01 eV on average (0.3% of their size, and 0.02 eV at most). The search can miss a lower path or form. Of 53 routes that a test searched again, twice as hard and with other potentials, 4 ended with a saddle or a resting form over 0.1 eV lower, and 2 with one that much higher, by up to 23% of the barrier. Binding energies are less sure in proportion. The denser mesh moved 7 of them by 0.03 eV on average (9% of their size, and 0.06 eV at most), and the larger cells moved 10 by 0.04 eV (10%, and 0.14 eV at most).", "host": {"name": "Nb₂N", "structure": "ε-Fe₂N type, a hexagonal metal with half its octahedral holes filled", "space_group": "P-31m (162)", "r²SCAN lattice constants, Å": [5.304, 5.304, 4.977], "r²SCAN bulk modulus, GPa": 270, "supercell": "108 sites, at least 11.72 Å from their images", "formation energy, eV per atom": {"r²SCAN": -1.05, "PBEsol": -1.07, "RPBE": -0.81, "optB86b-vdW": -1.05}, "r²SCAN mean Bader charges, e": {"Nb": 0.89, "N": -1.78}, "r²SCAN chemical potentials, in eV from the pure elements'": {"Nb-rich": {"Nb": 0.0, "N": -3.15}, "N-rich": {"Nb": -1.58, "N": 0.0}}}, "values": {"migration barrier, eV": {"r²SCAN": 3.12, "PBEsol": 3.17, "RPBE": 2.99, "optB86b-vdW": 3.06, "HSE06": 3.25}, "vacancy's formation energy, eV": {"against pure Nb": {"r²SCAN": 2.93, "PBEsol": 3.18, "RPBE": 2.66, "optB86b-vdW": 3.1}, "Nb-rich": {"r²SCAN": 2.93, "PBEsol": 3.18, "RPBE": 2.66, "optB86b-vdW": 3.1}, "N-rich": {"r²SCAN": 1.35, "PBEsol": 1.58, "RPBE": 1.44, "optB86b-vdW": 1.52}}, "activation energy with equilibrium vacancies, eV": {"Nb-rich": {"r²SCAN": 6.06, "PBEsol": 6.37, "RPBE": 5.66, "optB86b-vdW": 6.17}, "N-rich": {"r²SCAN": 4.48, "PBEsol": 4.76, "RPBE": 4.44, "optB86b-vdW": 4.59}}, "binding energy of the lowest pair, eV": {"r²SCAN": -0.01, "PBEsol": -0.01, "RPBE": -0.02, "optB86b-vdW": -0.01}, "activation energy at a fixed concentration of vacancies, eV": {"r²SCAN": 3.13, "PBEsol": 3.18, "RPBE": 3.01, "optB86b-vdW": 3.07}, "r²SCAN binding energy of a pair 4.98 Å apart, eV": -0.01, "the path's highest hop that moves the guest": {"in which": "the guest moves 2.99 Å", "its top over the lowest pair, eV": {"r²SCAN": 2.76, "PBEsol": 2.78, "RPBE": 2.58, "optB86b-vdW": 2.69}}, "directions": "That barrier is for travel within the (0 0 1) plane or any equivalent. A vacancy that goes further than 5.5 Å from the guest wasn't tried, and might open more directions at that barrier.", "migration barrier in all three dimensions (an upper bound), eV": {"r²SCAN": 3.61, "PBEsol": 3.6, "RPBE": 3.47, "optB86b-vdW": 3.49}, "agreement": "r²SCAN, PBEsol, RPBE and optB86b-vdW put the migration barrier from 2.99 to 3.17 eV, a spread of 6% of r²SCAN's value."}, "rates": {"about": "Each is log₁₀ of a rate in s⁻¹, as ν exp(−E/kT) with that functional's energy. ν is 4.2 THz, the frequency in a sine-shaped well of the limiting hop's r²SCAN height, length and mass. That leaves out the entropy and the number of equivalent hops, which can add two or more decades, and an error of 0.1 eV is 0.75 decades at 400 °C.", "one pair's passages over the highest saddle": {"100 °C": {"r²SCAN": -29.5, "PBEsol": -30.2, "RPBE": -27.8, "optB86b-vdW": -28.7}, "400 °C": {"r²SCAN": -10.7, "PBEsol": -11.1, "RPBE": -9.8, "optB86b-vdW": -10.3}, "800 °C": {"r²SCAN": -2.0, "PBEsol": -2.3, "RPBE": -1.4, "optB86b-vdW": -1.7}}}, "the lowest form, in r²SCAN": {"form": "The guest is on a site of Nb, 0.04 Å from its centre. Empty site: Nb (5.0 Å from the guest).", "guest's nearest atoms' distances, Å": {"N": [2.11, 2.11, 2.14]}, "guest's Bader charge, e": 1.29, "guest's Bader volume, Å³": 10.7, "guest's moment, μB": 0.0, "relaxation volume, Å³": -5.9, "atoms around the guest (x y z from it, Å)": "N -0.89 -1.49 -1.20; N 1.74 0.02 -1.20; N -0.87 1.51 1.25; Nb 0.87 -1.51 -2.46; Nb 2.63 -1.49 0.06; Nb -0.03 -3.03 0.06; Nb -1.74 -0.05 2.48; Nb 0.91 1.49 2.48; Nb 0.88 1.54 -2.47; Nb -1.78 0.01 -2.47; Nb -2.66 -1.52 0.03; Nb 2.65 1.55 0.03; Nb -2.65 1.54 0.04; Nb -0.01 3.07 0.04; Nb 0.87 -1.50 2.60"}, "the highest saddle, in r²SCAN": {"on a hop in which": "an atom of Nb moves 2.99 Å", "that atom's nearest atoms' distances, Å": {"N": [2.02, 2.32, 2.6], "Nb": [2.58]}, "guest's nearest atoms' distances, Å": {"N": [2.08, 2.11, 2.13], "Nb": [2.67]}, "guest's Bader charge, e": 1.27, "guest's Bader volume, Å³": 10.5, "guest's moment, μB": 0.0, "relaxation volume, Å³": -3.5, "atoms around the guest (x y z from it, Å)": "N 1.66 0.01 -1.24; N -1.02 1.42 1.19; N -1.06 -1.43 -1.17; Nb -2.65 0.04 0.27; Nb 2.55 -1.53 0.01; Nb 0.80 1.50 2.45; Nb -0.18 -2.97 0.02; Nb 2.55 1.55 -0.02; Nb 0.76 -1.49 -2.48; Nb -0.16 3.00 0.00; Nb 0.75 1.53 -2.51; Nb 0.78 -1.55 2.51; Nb -1.92 -0.01 -2.54; Nb -1.79 0.11 2.71"}, "path": {"about": "Energies here are r²SCAN's with the quicker settings, over form A, which is the lowest with the final ones. These hops can be repeated without end, and each round advances the guest by 4.59 Å along [2 1 0] on average.", "forms": {"A": {"energy, eV": 0.0, "form": "The guest is on a site of Nb, 0.04 Å from its centre. Empty site: Nb (5.0 Å from the guest)."}, "B": {"energy, eV": 0.02, "form": "The guest is on a site of Nb, 0.13 Å from its centre. Empty site: Nb (3.2 Å from the guest)."}, "C": {"energy, eV": 0.07, "form": "The guest is on a site of Nb, 0.04 Å from its centre. Empty site: Nb (3.0 Å from the guest)."}, "D": {"energy, eV": 0.07, "form": "The guest is on a site of Nb, 0.09 Å from its centre. Empty site: Nb (3.0 Å from the guest)."}, "E": {"energy, eV": 0.06, "form": "The guest is on a site of Nb, 0.03 Å from its centre. Empty site: Nb (3.0 Å from the guest)."}, "F": {"energy, eV": 0.02, "form": "The guest is on a site of Nb, 0.07 Å from its centre. Empty site: Nb (4.4 Å from the guest)."}, "G": {"energy, eV": 0.16, "form": "The guest is on a site of Nb, 0.04 Å from its centre. Empty site: Nb (3.0 Å from the guest)."}}, "hops": [{"from": "B", "to": "C", "in which": "an atom of Nb moves 2.89 Å", "top, eV": 2.75}, {"from": "C", "to": "D", "in which": "the guest moves 2.99 Å", "top, eV": 2.73}, {"from": "D", "to": "E", "in which": "an atom of Nb moves 2.99 Å", "top, eV": 3.07}, {"from": "E", "to": "F", "in which": "an atom of Nb moves 2.88 Å", "top, eV": 2.88}, {"from": "F", "to": "E", "in which": "an atom of Nb moves 2.88 Å", "top, eV": 2.88}, {"from": "E", "to": "D", "in which": "an atom of Nb moves 2.99 Å", "top, eV": 3.07}, {"from": "D", "to": "C", "in which": "the guest moves 2.99 Å", "top, eV": 2.73}, {"from": "C", "to": "B", "in which": "an atom of Nb moves 2.89 Å", "top, eV": 2.75}, {"from": "B", "to": "G", "in which": "an atom of Nb moves 2.99 Å", "top, eV": 3.0}, {"from": "G", "to": "G", "in which": "the guest moves 2.96 Å", "top, eV": 2.5}, {"from": "G", "to": "B", "in which": "an atom of Nb moves 2.99 Å", "top, eV": 3.0}]}, "run_times": ["r²SCAN relaxation of the perfect supercell, in our DFT code (108 atoms): 61 s on 16 vCPUs (AMD EPYC).", "r²SCAN single points at the full cutoff, on the fine mesh with a search for lower electronic states, and on the coarse mesh, in our DFT code, 11 runs (107 to 108 atoms): 606 to 1,592 s each on 16 vCPUs (AMD EPYC, Intel Xeon).", "single points in PBEsol, RPBE, optB86b-vdW, in our DFT code, 4 runs (107 to 108 atoms): 134 to 5,078 s each on 8 vCPUs (AMD EPYC, Intel Xeon).", "relaxations of a reference crystal or molecule in each functional, in our DFT code, 8 runs (1 to 9 atoms): 7 to 87 s each on 8 vCPUs (AMD EPYC).", "a search for forms and paths with the learned potential PET-OMat-S 1.0, which only proposes structures (107 atoms): 868 s on 8 vCPUs (AMD EPYC).", "a stretch of the search for the lowest path, which is many r²SCAN relaxations and elastic bands, in our DFT code, 4 runs (107 atoms): 633 to 2,887 s each on 16 vCPUs (AMD EPYC, Intel Xeon).", "single points in HSE06, in our DFT code (107 atoms): 53 s on one H100.", "a search for single sites' forms with the learned potential PET-OMat-S 1.0, which only proposes structures, 2 runs (107 to 108 atoms): 39 to 229 s each on 4 vCPUs (AMD EPYC, Intel Xeon).", "r²SCAN relaxations of one site, in our DFT code, 2 runs (107 to 108 atoms): 157 to 442 s each on 8 vCPUs (AMD EPYC)."]}